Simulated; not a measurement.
{"formula": "Sr3Ta2MoO9", "space_group": "P-3m1", "property": "orbital make-up of the electronic states", "method": {"name": "r²SCAN+U (U = 2.7 eV on Mo), with Löwdin's projections of the states", "program": "our DFT code", "known_error": "In our tests on eleven compounds of Cr to Ni, VASP's U, which acts on other orbitals than our DFT code's, gave the d states 1 to 9 points more of the valence edge, in one made the lowest empty state another band's, and moved the d states' centre up by up to 0.4 eV and the anion's p down by up to 0.6 in the five where those were compared, while another choice of orbitals often changes a share by 10 to 60% of itself."}, "notes": ["Our DFT code projects the states on free atoms' orbitals, made orthogonal by Löwdin's method, and our own script averages over energy, so counts and shares are approximate.", "A shell's centre is the mean energy of the middle 80% of its filled states, over all its element's atoms, and its marks are the means around their 10% and 90% points. Its count includes its share of the bonds, so a formally empty shell has one too.", "What a shell has below the lowest energy that is counted, as in the 2s bands of N, O and F, is left out, so its count can be short.", "Energies are from the Fermi level, and states are counted down to −12 eV. A shell may have gaps between its marks, so its centre is a mean and needn't be a level. Weight in a distant band can pull a mark far out, and the centre too.", "The U lowers the filled states of the shell that it acts on and raises the empty ones, so these figures depend on its size.", "Densities of states are of both spins, and are converged to about 5%, except beside narrow peaks and in dips. Those at the Fermi level are averaged over about 0.1 eV, so beside a steep edge they take in its tail.", "The rest of the states lies in shells that aren't named, such as most elements' outer s, or in no orbital, as between the atoms. Most metals' empty p shells aren't projected on, so their neighbours' counts and shares take in part of that weight.", "The empty d shell of Sr is projected on for the shares, and not for the counts.", "The d shell of Sr is wide enough to take in part of the neighbours' states, so its weight at the Fermi level can be too high.", "These states are calculated without spin–orbit coupling, which would split Ta 5d.", "The remaining notes are on the crystal's structure and ground state.", "r²SCAN+U can choose the wrong magnetic order, or give one to a crystal that really has none."], "caution": "The crystal's structure or ground state is in some doubt; see the notes after the results.", "structure": {"cell": {"a": 5.712, "c": 7.02}, "sites": [["Sr", "1a", 0, 0, 0], ["Sr", "2d", "1/3", "2/3", 0.3404], ["Ta", "2d", "1/3", "2/3", 0.8318], ["Mo", "1b", 0, 0, 0.5], ["O", "3e", 0.5, 0, 0], ["O", "6i", 0.1702, 0.8298, 0.6741]], "relaxed_in": "r²SCAN+U (U = 2.7 eV on Mo)", "starting_structure": "a calculated one from the Alexandria database"}, "values": {"filled_shells": {"Ta 5d": {"electrons_per_atom": 2.6, "centre_eV": -7.17, "lower_mark_eV": -8.9, "upper_mark_eV": -1.3}, "Mo 4d": {"electrons_per_atom": 4.2, "centre_eV": -5.04, "lower_mark_eV": -8.4, "upper_mark_eV": -1.9}, "O 2p": {"electrons_per_atom": 5.1, "centre_eV": -6.46, "lower_mark_eV": -8.5, "upper_mark_eV": -4.8}}, "states_at_the_fermi_level_per_eV_per_atom": 0.12, "mean_states_per_eV_per_atom_in_ranges_from_the_fermi_level": {"−1.5 to 0 eV": 0.044, "−0.3 to 0 eV": 0.11, "0 to 0.3 eV": 0.12, "0 to 1.5 eV": 0.3}, "shares_at_the_fermi_level_percent": {"Ta 5d": 66, "Mo 4d": 13, "O 2p": 12, "Sr 4d": 6, "the rest": 3}, "states_at_the_fermi_level_per_eV_per_atom_of_its_element": {"Sr 4d": 0.036, "Ta 5d": 0.61, "Mo 4d": 0.24, "O 2p": 0.025}}, "ground_state": {"method": "r²SCAN+U", "program": "our DFT code", "energy_above_hull_meV_per_atom": 84, "magnetic_order": "ferromagnetic"}, "notes_on_the_results": {"notes": ["Within 1.5 eV of the Fermi level the density of states, per eV and atom and averaged over about 0.1 eV, is highest (0.44) at +1.35 eV. Unaveraged, it is under 0.002, as in a gap or a very light band, from about −1.98 to −0.88 eV.", "The remaining notes are on the crystal's structure and ground state.", "The lowest calculated mixture of competing phases rests on the fitted energy of Mo, with which that metal's compounds are usually off by 0.1 eV for each of its atoms, and seldom by over 0.3. Alloys and other metal-rich compounds of Mo are left out in r²SCAN+U, and one of them might lower the mixture.", "The Mo ions lie on a symmetry axis and, by a rough count from the net moment, may have their d level partly filled, and no run started from a Jahn–Teller distortion that alternates from ion to ion. So r²SCAN+U could have missed a gap that needs such a distortion, or an order of the orbitals or charges.", "The electrons with a U may settle in several states, and this is the lowest that a search found in this cell.", "The ground state's Fermi level lies about 0.9 eV above a gap of about 1.1 eV, with 1 electron between them for every 15 atoms.", "The crystal comes out as a metal with its U, which suits insulators: a U favours moments, and an order of charges or orbitals that would open a gap can be missed."]}, "run_times": {"this_property": ["Our DFT code, r²SCAN+U single point with density of states, 2 runs (15 atoms, 245 k-points, 1,690-point k-mesh for the density of states, spin-polarised): 38 to 41 s each on 16 vCPUs (AMD EPYC).", "Of these, the runs added for the analysis of the shells (methods run: r²SCAN+U) used 10 vCPU-minutes.", "Of these, the runs added for the analysis of the Fermi level (methods run: r²SCAN+U) used 11 vCPU-minutes.", "A calculation may also rest on runs that weren't added for it."]}}